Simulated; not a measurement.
{"formula": "Li4Fe3TeO12", "space_group": "P2", "property": "relaxed structure and formation energy", "method": {"name": "r²SCAN+U (U = 2.5 eV on Fe)", "program": "dft", "known_error": "On oxides and halides with a U in our tests, it missed measured formation enthalpies by 0.03 eV per atom and volumes by 1% on average. Its competing phases and elements may have used any of our builds. Put on one zero, their energies agreed within 0.13 meV per atom in nine of ten, but about one magnetic run in fifty ended in another state."}, "notes": ["A learned potential took the relaxation's first steps, and DFT finished it. No distortion of lower symmetry was looked for, except any that an order of spins or orbitals brings, so the crystal may be unstable against one.", "The values with spin–orbit coupling rest on a further run, with no atom moved and the spins started along c. All the others leave it out.", "The hull is built from a list of measured and predicted phases of these elements, in the same method. Most of those were relaxed by a learned potential and then loosely by DFT, which in a few left the potential's cell as it was.", "The energies of the metals with a U, and of O₂, F₂ and Cl₂, each have a shift that is fitted to measured formation enthalpies.", "A label such as Li1 counts that element's sites, in the structure's order.", "The formation energy is relative to bcc Li, Fe's fitted energy, trigonal Te and O₂'s fitted energy.", "Our list of phases has no other structure of this formula, so none was compared.", "The relaxed crystal is itself among the listed phases, one from the Materials Project.", "Its gap is called direct or indirect in the zone of the magnetic cell, which is twice as large as the crystal's primitive cell and folds its bands.", "In our tests on oxides, the gap in r²SCAN with a U missed measured ones by 0.5 eV on average, and was about as often too wide as too narrow.", "r²SCAN+U can choose the wrong magnetic order, or give one to a crystal that really has none."], "caution": "Some of these results are doubtful; see the notes after them.", "values": {"formation_energy_eV_per_atom": -1.5, "energy_above_hull_meV_per_atom": 132, "band_gap_eV": 0.68, "gap_is_direct": false, "least_direct_gap_eV": 0.7, "density_g_per_cm3": 4.44, "volume_Å3_per_atom": 9.62, "magnetic_order": "antiferromagnetic", "kind_of_order_is_decided_in_this_method": false, "net_moment_μB_per_formula_unit": 0.0, "formation_energy_with_spin_orbit_eV_per_atom": -1.496, "band_gap_with_spin_orbit_eV": 0.67, "dimensions_of_bonding": 3, "is_polar": true, "nearest_neighbours_Å": {"Fe–O": 1.79, "Te–O": 1.87, "Li–O": 1.89}, "neighbours": {"Li1": "6 O (2 at 1.89, 2 at 2.15 and 2 at 2.19 Å, the nearest two 114° apart) [LiO₆ octahedron, uneven bonds, angles 72 to 114°]", "Li2": "6 O (2 at 1.93, 2 at 2.15 and 2 at 2.19 Å) [LiO₆ octahedron, uneven bonds, angles 72 to 117°]", "Li3": "6 O (2 at 1.93, 2 at 2.10 and 2 at 2.49 Å) [LiO₆ octahedron, uneven bonds, angles 66 to 136°; 2 more O at 2.85 Å]", "Li4": "6 O (2 at 1.95, 2 at 2.10 and 2 at 2.31 Å) [LiO₆ octahedron, uneven bonds, angles 69 to 126°]", "Fe1 and Fe2": "6 O at 1.79 to 1.93 Å [FeO₆ octahedron, angles 78 to 99°]", "Fe3": "6 O (2 at 1.83, 2 at 1.94 and 2 at 2.04 Å) [FeO₆ octahedron, uneven bonds, angles 79 to 99°]", "Te": "6 O (2 at 1.87, 2 at 1.93 and 2 at 1.99 Å) [TeO₆ octahedron, angles 80 to 97°]", "O1 and O2": "2 Fe at 1.81 to 1.91 Å and 2 Li (1 at 1.93 to 1.95 and 1 at 2.19 Å)", "O3": "2 Fe at 1.79 and 1.94 Å and 2 Li at 2.10 and 2.15 Å", "O4": "1 Te at 1.93 Å, 1 Fe at 1.93 Å and 2 Li at 2.10 and 2.15 Å", "O5 and O6": "1 Te at 1.87 to 1.99 Å, 2 Li (1 at 1.89 to 1.93 and 1 at 2.31 to 2.49 Å) and 1 Fe at 1.83 to 2.04 Å"}, "shortest_distances_of_other_pairs_Å": {"Li–Li": 2.57, "Fe–Fe": 2.86, "Li–Fe": 2.92}, "lowest_mixture_of_other_formulas": [{"formula": "Li4TeO5", "space_group": "P-1", "share_of_atoms": 0.432, "formation_energy_eV_per_atom": -1.981, "structure_is_from": "the Materials Project"}, {"formula": "LiFe5O8", "space_group": "P4_332", "share_of_atoms": 0.382, "formation_energy_eV_per_atom": -1.789, "structure_is_from": "the Materials Project"}, {"formula": "O2", "share_of_atoms": 0.125}, {"formula": "Fe2TeO6", "space_group": "P4_2/mnm", "share_of_atoms": 0.061, "formation_energy_eV_per_atom": -1.507, "structure_is_from": "the Materials Project"}], "energy_above_that_mixture_meV_per_atom": 132}, "structure": {"cell": {"a": 4.814, "b": 8.173, "c": 4.894, "beta": 92.53}, "sites": [["Li", "1a", 0, 0, 0], ["Li", "1b", 0, 0.4132, 0.5], ["Li", "1c", 0.5, 0.8712, 0], ["Li", "1d", 0.5, 0.5217, 0.5], ["Fe", "1a", 0, 0.6089, 0], ["Fe", "1b", 0, 0.7912, 0.5], ["Fe", "1c", 0.5, 0.3126, 0], ["Te", "1d", 0.5, 0.1064, 0.5], ["O", "2e", 0.1915, 0.7826, 0.1899], ["O", "2e", 0.1999, 0.6298, 0.6867], ["O", "2e", 0.243, 0.4668, 0.1533], ["O", "2e", 0.2545, 0.9504, 0.6601], ["O", "2e", 0.2861, 0.1264, 0.1731], ["O", "2e", 0.3003, 0.2893, 0.6746]], "relaxed_in": "r²SCAN+U (U = 2.5 eV on Fe)", "before_relaxation": {"source": "a calculated one from the Alexandria database", "space_group": "P2", "cell": {"a": 4.941, "b": 8.298, "c": 5.028, "beta": 91.53}, "sites": [["Li", "1a", 0, 0, 0], ["Li", "1b", 0, 0.409, 0.5], ["Li", "1c", 0.5, 0.877, 0], ["Li", "1d", 0.5, 0.5119, 0.5], ["Fe", "1a", 0, 0.6087, 0], ["Fe", "1b", 0, 0.7916, 0.5], ["Fe", "1c", 0.5, 0.3075, 0], ["Te", "1d", 0.5, 0.1054, 0.5], ["O", "2e", 0.1903, 0.7831, 0.1862], ["O", "2e", 0.1954, 0.6213, 0.6834], ["O", "2e", 0.2513, 0.4613, 0.1494], ["O", "2e", 0.2584, 0.95, 0.6603], ["O", "2e", 0.2908, 0.124, 0.1752], ["O", "2e", 0.3009, 0.2852, 0.6734]]}}, "notes_on_the_results": {"notes": ["Through its 6 O, each Li shares faces with 2 Li, edges with 1 to 3 Fe and 0 to 2 Te, and corners with 2 to 6 Fe and 0 to 4 Te. Through its 6 O, Fe1 shares edges with 3 Li and 2 Fe, and corners with 6 Li and 2 Fe (Fe–O–Fe 133°). Through its 6 O, Fe2 shares edges with 3 Li and 2 Fe, and corners with 6 Li and 2 Te. Through its 6 O, Fe3 shares edges with 3 Li and 2 Te, and corners with 6 Li and 2 Fe (Fe–O–Fe 133°). Through its 6 O, Te shares edges with 3 Li and 2 Fe, and corners with 6 Li and 2 Fe.", "The magnetic order is undecided, since the lowest states are too close to rank with confidence.", "The gap depends on the order: in r²SCAN+U and on the same k-points, another state, with a net moment of 4.0 μB per formula unit, has a gap that is 0.12 eV narrower.", "Occupations of the d shells' natural orbitals, out of 1 for each spin, with U = 2.5 eV on Fe: Fe1, majority 0.99 × 3, 0.65 × 2 and minority 0.44, 0.42, 0.27, 0.23 × 2; Fe2, majority 0.99 × 3, 0.72, 0.67 and minority 0.42, 0.39, 0.24, 0.23, 0.18; Fe3, majority 0.99 × 3, 0.98, 0.71 and minority 0.37, 0.30, 0.16, 0.15, 0.14.", "The electrons with a U may settle in several states, and this is the lowest that a search found in this cell."]}, "run_times": {"relaxation_and_ground_state": ["The learned potential PET-OMat, first guess at the structure, which DFT may not use (20 atoms): 10 s on 4 vCPUs (AMD EPYC).", "r²SCAN+U single point, 8 runs (20 atoms): from 33 s to 63 s (both of those: 48 k-points, spin-polarised) on 4 vCPUs (Intel Xeon), summing to 6.7 min.", "r²SCAN+U single point, 35 runs (spin-polarised): from 13 s (40 atoms, 48 k-points, light settings) to 2.0 min (40 atoms, 112 k-points) on 16 vCPUs, summing to 21 min.", "r²SCAN+U search for the lowest filling of the orbitals, 2 runs (spin-polarised, light settings): 90 s (20 atoms, 20 k-points) and 1.8 min (40 atoms, 9 k-points) on 4 vCPUs (Intel Xeon).", "r²SCAN+U relaxation, 5 runs (spin-polarised): from 29 s (20 atoms, 96 k-points, 10 steps) to 2.3 min (40 atoms, 54 k-points, 11 steps) on 16 vCPUs, summing to 6.1 min.", "r²SCAN+U single point with band energies, 3 runs (40 atoms, spin-polarised): from 70 s (30 k-points, bands at 15 k-points) to 3.7 min (112 k-points, bands at 137 k-points) on 16 vCPUs (Intel Xeon), summing to 6.8 min.", "r²SCAN+U+SOC single point with band energies (40 atoms, 30 k-points, bands at 15 k-points): 92 s on 16 vCPUs (AMD EPYC).", "Together these used 10 vCPU-hours."]}}